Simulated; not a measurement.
{"formula": "TiCu5In2", "space_group": "P4/mmm", "property": "plasma frequency and Fermi velocity", "method": {"name": "r²SCAN", "program": "The DFT code and BoltzTraP2 26.3.1", "known_error": "In our tests on 28 metals, its plasma frequencies missed the measured ones by 13% in the median and were mostly too high, most of all in the magnets Fe and FeSn, at 1.7 and 2.6 times the measured."}, "notes": ["BoltzTraP2 interpolated the bands from 1024 irreducible k-points. The sums over the Fermi surface are at 300 K, without spin–orbit coupling, averaged over magnetic domains. The plasma frequency is Drude's, unscreened. All electrons are taken to have one mean free path λ, which isn't calculated. Correlations that make electrons heavier are left out.", "These are the figures of the magnetic order that is given, and can change much with that order."], "caution": "The crystal's structure or ground state is in some doubt; see the notes after the results.", "values": {"plasma_frequency_eV": 3.16, "rms_fermi_velocity_1e5_m_per_s": 4.23, "resistivity_times_mean_free_path_1e-16_ohm_m2": 23.0, "lowest_plasma_frequency_eV": 2.96, "highest_plasma_frequency_eV": 3.26, "resistivity_times_mean_free_path_along_best_axis_1e-16_ohm_m2": 22.7, "resistivity_times_mean_free_path_along_worst_axis_1e-16_ohm_m2": 23.7}, "structure": {"cell": {"a": 4.339, "c": 6.161}, "sites": [["Ti", "1a", 0, 0, 0], ["Cu", "1d", 0.5, 0.5, 0.5], ["Cu", "4i", 0, 0.5, 0.2561], ["In", "1b", 0, 0, 0.5], ["In", "1c", 0.5, 0.5, 0]], "relaxed_in": "r²SCAN", "starting_structure": "a calculated one from the Open Quantum Materials Database"}, "ground_state": {"method": "r²SCAN", "program": "dft", "energy_above_hull_meV_per_atom": 57, "magnetic_order": "antiferromagnetic"}, "notes_on_the_results": {"notes": ["The plasma frequency is 3.26 eV in the ab plane and 2.96 along c, with a root mean square of 3.16. On their own k-mesh, these sums have 0.31 states per eV and atom at the Fermi level.", "The resistivity times λ is 22.7 × 10⁻¹⁶ Ω m² in the ab plane and 23.7 along c, with a harmonic mean of 23.0.", "The remaining notes are on the crystal's structure and ground state.", "DFT often gives a metal weak moments that the real one lacks, so this one's may not be real."]}, "run_times": {"this_property": ["r²SCAN single point with band energies, 11 runs (16 atoms, 384 k-points, spin-polarised): from 58 s (bands at 65 k-points) to 3.3 min (bands at 320 k-points) on 16 vCPUs (Intel Xeon), summing to 20 min.", "BoltzTraP2, band interpolation and Boltzmann transport, 4 runs (16 atoms, 16 bands): from 3 s (65 irreducible k-points) to 14 s (387 irreducible k-points) on 4 vCPUs (AMD EPYC), summing to 32 s.", "Together these used 5.4 vCPU-hours."]}}